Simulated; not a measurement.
{"formula": "CsNa3Pb4Br12", "space_group": "Im-3", "property": "electric field gradients and quadrupole couplings", "method": {"name": "r²SCAN+rVV10", "program": "dft", "known_error": "In our tests on 74 crystals, 83 quadrupole couplings of various elements lay typically 10% from the measured ones, and within 25% four times in five, though small ones can be far off."}, "notes": ["The gradients are for atoms at rest. Vzz is the tensor's principal value of largest size. A coupling is the size of eQVzz/h, for the isotope's tabulated quadrupole moment Q (Stone, IAEA, INDC(NDS)-0833, 2021).", "Spin–orbit coupling is left out, which can move the gradients at and beside Pb. In our tests it moved some heavy elements' by next to nothing, and Bi's in Bi₂Se₃ by over half.", "We haven't compared a gradient at Pb with measurement, so the known error doesn't cover it.", "The remaining notes are on the crystal's structure and ground state.", "Without spin–orbit coupling, the gap in r²SCAN+rVV10 of a halide of Tl or Pb is typically about 10% too narrow.", "With spin–orbit coupling a gap in r²SCAN+rVV10 is usually too narrow, so it needn't be nearer the real one than the gap without."], "structure": {"cell": {"a": 11.191}, "sites": [["Cs", "2a", 0, 0, 0], ["Na", "6b", 0, 0.5, 0.5], ["Pb", "8c", 0.25, 0.25, 0.25], ["Br", "24g", 0, 0.1755, 0.31]], "relaxed_in": "r²SCAN+rVV10", "starting_structure": "a calculated one from the Alexandria database"}, "values": {"sites": {"Cs": {"Vzz_1e21_V_per_m2": 0.0}, "Na": {"Vzz_1e21_V_per_m2": 1.5, "asymmetry": 0.15, "isotope": "23Na", "quadrupole_coupling_size_MHz": 3.77, "highest_NQR_line_MHz": 1.89}, "Pb": {"Vzz_1e21_V_per_m2": 0.151, "asymmetry": 0.0}, "Br": {"Vzz_1e21_V_per_m2": 15.6, "asymmetry": 0.52, "Vzz_axis": "along ⟨100⟩", "isotope": "79Br", "quadrupole_coupling_size_MHz": 116, "highest_NQR_line_MHz": 60.6}}}, "ground_state": {"method": "r²SCAN+rVV10", "program": "dft", "energy_above_hull_meV_per_atom": 59, "magnetic_order": "none"}, "notes_on_the_results": {"notes": ["By Löwdin's projections, Br's p orbital along the axis of Vzz holds 1.70 electrons, and the two across it 1.90 each on average. These counts move charge from anions to cations, so they compare only between sites with like neighbours, and to about 0.03 electron. In our tests an imbalance of under 0.2 electron followed the gradient poorly."]}, "run_times": {"this_property": ["r²SCAN+rVV10 single point with electric field gradients (20 atoms, 4×4×4 k-mesh): 44 s on 4 vCPUs (Intel Xeon).", "r²SCAN+rVV10 single point (20 atoms, 4×4×4 k-mesh): 26 s on 4 vCPUs (Intel Xeon).", "Together these used 4.7 vCPU-minutes."]}}